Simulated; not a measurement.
{"formula": "LiY5Mo2O12", "space_group": "Cm", "property": "Bader charges", "method": {"name": "r²SCAN+U (U = 2.7 eV on Mo), with Bader's analysis of the density", "program": "our DFT code", "known_error": "In our tests on over 100 crystals, our DFT code's and VASP's mean charges of an element differed by 0.01 e in the median, and by about 0.3 e at most, in perchlorates, where our DFT code's match a calculation with all the electrons."}, "notes": ["Sites are numbered by element in the order of the structure's list, and are given only where an element's atoms differ by 0.05 e or more.", "A Bader charge is not an oxidation state: in a salt it's usually smaller, and in an alloy it also counts how the atoms share the space.", "Our own script averages the atoms' charges, and gives any maximum of the density on a bond between two like atoms of a non-metal or metalloid to those atoms.", "The remaining notes are on the crystal's structure and ground state.", "The gap in r²SCAN+U may be too narrow, but a U on Mo or W can also open a gap in a crystal that is really a metal.", "r²SCAN+U can choose the wrong magnetic order, or give one to a crystal that really has none."], "caution": "The crystal's structure or ground state is in some doubt; see the notes after the results.", "values": {"mean_charges_e": {"Li": 0.88, "Y": 2.24, "Mo": 2.26, "O": -1.38}, "charges_of_unlike_sites_e": {"Y1": 2.22, "Y2": 2.22, "Y3": 2.24, "Y4": 2.24, "Y5": 2.28, "O1": -1.32, "O2": -1.34, "O3": -1.25, "O4": -1.34, "O5": -1.39, "O6": -1.35, "O7": -1.46, "O8": -1.48}, "mean_basin_volumes_Å3": {"Li": 3.0, "Y": 12.6, "Mo": 10.1, "O": 14.2}}, "structure": {"cell": {"a": 12.374, "b": 5.803, "c": 7.472, "beta": 107.23}, "sites": [["Li", "2a", 0.002, 0, 0.0045], ["Y", "2a", 0.1529, 0, 0.7745], ["Y", "2a", 0.1648, 0, 0.3245], ["Y", "2a", 0.5376, 0, 0.4962], ["Y", "2a", 0.536, 0, 0.9649], ["Y", "2a", 0.8408, 0, 0.6315], ["Mo", "4b", 0.3421, 0.27, 0.1376], ["O", "2a", 0.3454, 0, 0.9566], ["O", "2a", 0.3476, 0, 0.331], ["O", "2a", 0.8408, 0, 0.3339], ["O", "2a", 0.846, 0, 0.9278], ["O", "4b", 0.0109, 0.247, 0.2072], ["O", "4b", 0.1764, 0.234, 0.0465], ["O", "4b", 0.1879, 0.2506, 0.5606], ["O", "4b", 0.4988, 0.2538, 0.7162]], "relaxed_in": "r²SCAN+U (U = 2.7 eV on Mo)", "starting_structure": "a calculated one from the Materials Project"}, "ground_state": {"method": "r²SCAN+U", "program": "our DFT code", "energy_above_hull_meV_per_atom": 47, "magnetic_order": "antiferromagnetic"}, "notes_on_the_results": {"notes": ["The remaining notes are on the crystal's structure and ground state.", "The crystal lies 47 meV per atom above another structure of this formula, one from the Materials Project in space group P-1.", "A U works against bonds between atoms of Mo or W, and favours moments in their place: in our tests with r²SCAN, it removed the pairs of MoO₂'s measured structure, and took the real La₂Mo₂O₇ from 9 to 67 meV per atom above the hull. This crystal has such bonds, so its energy above the hull is probably too high. Here such atoms have moments and lie near enough to bond, so those moments, the structure and any gap may be false."]}, "run_times": {"this_property": ["Our DFT code, r²SCAN+U single point with Bader charges (40 atoms, 80 k-points, spin-polarised): 2.2 min on 16 vCPUs (Intel Xeon)."]}}